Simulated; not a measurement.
{"film": "amorphous In–Ga–Zn oxide (In:Ga:Zn = 1:3:6)", "defect": "two added H, from a split H₂", "method": "Plane-wave PAW DFT in VASP 6.6.1, with the potentials In_d, Ga_d_GW, Zn, O and H, at 450 eV, in a periodic amorphous cell of about 72 metal atoms, made self-consistent at the one k-point (¼, ¼, ¼). Each run begins with a rough one in PBEsol, which in a charged cell gives a BRMIX warning, as it starts from neutral atoms. Every run is a single point at a structure that r²SCAN relaxed in our DFT code, in a cell that a learned potential had quenched. A defect's structure is a minimum from a search about one site. It needn't be the lowest there, nor its charge the stable one. The cell has one defect for about 100 O, and a uniform background cancels any charge. Its O are matched to the perfect film's by the least movement, which also names any vacant site, and a distance from the defect is from the nearest of that site and its H. r²SCAN and LAK are meta-GGAs, and HSE06 is a screened hybrid. A shift is a core electron's binding energy, as XPS sees it, less its element's mean in the perfect cell. An initial-state shift has no hole, and is that of the depth of r²SCAN's 1s level, for the metals too. A shift with the hole comes from the cost in total energy of taking an electron from one atom's O 1s, In 3d, Ga 2p or Zn 2p shell and out of the cell, while the valence electrons relax, without spin, and the atoms and the other core electrons are held. That cost less the 1s level's depth is set against its mean over eight O, or two atoms of that metal, drawn at random from the perfect cell, and the difference is added to the initial-state shift. A defect's cell is aligned with the perfect one on the levels of the half of the atoms that lie furthest from the defect. The atoms described are any hydroxyl's O, the nearest metal to any H on metal and, where electrons are trapped, the nearby metal or pair of metals whose spheres gain most s electrons in r²SCAN. Beside an H, those must also match the metals that hold the electrons in our DFT code. If that leaves no O or no metal, the most changed one is added, which is that within 4 Å whose 1s level the defect moves most, up or down. In, Ga and Zn count as bonded to O within 2.65, 2.35 and 2.5 Å, and to H within 2.45, 2.2 and 2.25, and H to O within 1.3.", "film's_making": "The film is modelled by 8 cubic, periodic and stoichiometric cells of 154 atoms, with no surface and no hydrogen of their own. A learned potential cooled each from a melt, at 10 K/ps from 1,900 to 700 K, at no pressure. r²SCAN relaxed the cells to zero pressure, though a cube keeps a shear stress of about 1 GPa, and aged them: it put a vacancy (neutral, and +2) or a proton at each O, or a hydride beside each metal atom, relaxed, undid that and relaxed again, and kept any form that was over 0.04 eV lower with no O–O or metal–metal bond. A wider search can still find lower ones. A sputtered or ALD film isn't made so, and its structure may differ.", "known_errors": "An initial-state shift can have the wrong sign beside a defect: in our first 450 or so defects, r²SCAN's hole added 0.4 to 1.0 eV at a hydroxyl, and took 0.3 to 1.0 eV from a metal with trapped electrons, 0.2 ± 0.1 from a hydride's metal and 0.1 ± 0.2 from an O beside a vacancy. Beside a charged defect that was alone, with no free carriers, the shifts would be roughly 0.2 eV higher for each positive charge and lower for each negative one, which can be 100% of them, and that isn't added. The few drawn atoms leave the zero of the shifts with a hole unsure by about 0.04 eV, or 8% of a shift of 0.5 eV. In five defects' cells, a cutoff of 600 eV or four k-points moved r²SCAN's shifts by at most 0.01 eV, or 2% of their mean size. Between gases, such shifts were within about 5% of those of PySCF with all electrons, though each metal had only two or three gases. No larger cell was tried, and no second code has repeated a film.", "lab_check": "Against hydroxyls' measured O 1s shifts in eight crystalline hydroxides and oxyhydroxides, r²SCAN's were 14% (0.16 eV) off on average, mostly too small, which passes our bar of 25%. LAK's and HSE06's were 12% off. In amorphous InGaZnO₄, ZnGa₂O₄ and ZnAl₂O₄, seven separations of O 1s from a metal's line, less the same in that metal's own oxide, were 92% (0.23 eV) off in r²SCAN, which misses that bar, though the sources themselves scatter by 0.1 to 0.3 eV. The shifts of metal–metal bonds in GaSe and InSe had the right sign and were 33% too small, but are too few for a test. No shift at a vacancy or a hydride was checked.", "series": "XPS shifts: split H₂ molecules in amorphous In–Ga–Zn oxide (In:Ga:Zn = 1:3:6)", "cell": {"name": "cell 5, site 142", "atoms_with_no_defect": "In7 Ga21 Zn42 O84", "side_Å": 12.36, "film's_density_g/cm³": 5.44}, "charge": "0", "hydrogen_is": "one H on metal and a hydroxyl", "atoms_within_4_Å_of_the_defect_or_described_below,_by_their_numbers_in_this_cell,_xyz_in_Å": "H 154: 0.00 0.00 0.00; H 155: -0.20 1.17 0.49; O 110: 0.18 -0.80 -0.58; Zn 33: -1.40 2.34 0.65; Zn 34: 1.32 2.13 0.44; Ga 15: -0.74 -0.41 -2.18; O 128: 0.35 3.09 1.82; Zn 50: -0.43 -2.35 0.76; In 0: 2.45 -0.97 -0.52; O 153: -2.15 -1.49 1.16; O 89: -3.02 1.34 -0.15; O 102: -1.48 3.41 -0.99; O 90: 2.81 0.99 -0.02; O 147: 1.64 2.93 -1.30; O 151: 1.97 -2.24 1.02; O 122: -2.49 -0.95 -1.73; Zn 39: -0.07 2.87 -2.22; O 123: -0.79 1.22 -2.90; Ga 20: -3.23 -0.49 0.13; O 142: -0.91 1.06 3.74; Ga 10: 0.15 2.59 3.59; O 97: -2.70 2.98 2.00; O 126: 2.46 -0.89 -2.60; O 99: -0.24 -1.91 -3.16; Zn 47: -2.70 1.45 3.29; Zn 52: -3.10 2.43 -1.81; O 121: -1.22 -3.73 -0.43", "atoms": [{"line": "O 1s of atom 110", "is": "a hydroxyl's O", "neighbours_(and_how_many_O_each_metal_has)": "Ga at 1.89 Å (4 O), Zn at 2.14 Å (5 O), In at 2.27 Å (5 O); H at 1.005 and 2.28 Å", "from_the_defect_Å": 1.0, "in_the_perfect_film": "Ga at 1.81 Å (4 O), Zn at 2.04 Å (5 O), In at 2.13 Å (5 O)", "moved_from_there_Å": 0.27, "initial-state_shift_in_r²SCAN_eV": 1.34, "of_which_the_change_from_the_perfect_film_eV": 1.71, "shift_with_the_hole_eV": {"r²SCAN": 1.79, "LAK": 1.89, "HSE06": 1.83}}, {"line": "Zn 2p of atom 33", "is": "the nearest metal to an H on metal", "neighbours": "O at 1.96, 1.98, 2.07 and 2.24 Å; H at 1.68 Å; nearest metal Zn at 2.74 Å", "from_the_defect_Å": 1.68, "in_the_perfect_film": "O at 1.92, 1.99, 2.00 and 2.05 Å; nearest metal Zn at 3.04 Å", "moved_from_there_Å": 0.14, "initial-state_shift_in_r²SCAN_eV": 0.16, "of_which_the_change_from_the_perfect_film_eV": 0.0, "shift_with_the_hole_eV": {"r²SCAN": -0.06, "LAK": -0.08, "HSE06": -0.12}}], "other_atoms_within_4_Å": {"columns": "the atom (and its neighbours), its distance from the defect in Å, its initial-state shift in r²SCAN, and the change in that from the perfect film, in eV", "rows": ["Zn 34 (3 O and 1 H, was 5 O) 1.80 0.59 0.48", "Ga 15 (4 O) 2.34 0.47 0.45", "O 128 (GaZn3) 2.40 0.16 -0.50", "Zn 50 (5 O) 2.51 -0.09 0.40", "In 0 (5 O) 2.68 -0.10 0.34", "O 153 (GaZn2) 2.86 -0.49 0.34", "O 89 (InGaZn2) 2.90 -0.15 -0.07", "O 102 (Zn4) 2.97 -0.26 0.11", "O 90 (InZn3) 2.98 -0.06 0.53", "O 147 (Zn4) 3.12 -0.26 0.19", "O 151 (In2Zn2) 3.15 -0.21 0.15", "O 122 (InGa2Zn) 3.18 0.45 0.26", "Zn 39 (4 O) 3.20 -0.29 -0.06", "O 123 (GaZn2, was GaZn3) 3.25 0.32 -0.14", "Ga 20 (4 O, was 5 O) 3.27 -0.25 0.20", "O 142 (Ga2Zn) 3.32 0.49 -0.04", "Ga 10 (4 O) 3.43 0.07 -0.19", "O 97 (InZn3) 3.43 -0.09 -0.01", "O 126 (In2Ga) 3.69 -0.38 0.14", "O 99 (InGa2Zn) 3.71 0.57 0.13", "Zn 47 (4 O) 3.76 -0.07 -0.04", "Zn 52 (4 O, was 5 O) 3.91 0.07 0.17", "O 121 (InZn2) 3.95 -0.06 0.10"]}, "initial-state_shifts_in_r²SCAN_of_the_cell's_83_O_other_than_a_hydroxyl's": {"mean_change_from_the_perfect_film_of_the_14_within_4_Å_eV": 0.08, "greatest_eV": {"here": 1.07, "at_the_same_sites_in_the_perfect_film": 1.12}, "number_over_+0.8_eV": {"here": 2, "at_the_same_sites_in_the_perfect_film": 2}}, "mean_seconds_for_one_hole_on_16_vCPUs,_with_the_last_two_starting_from_r²SCAN's_orbitals": {"the start in PBEsol": 240, "r²SCAN": 271, "LAK": 365, "HSE06": 2574}, "run_times": ["r²SCAN ground state, with core levels and field gradients, in VASP, 2 runs (154 to 156 atoms): 466 to 549 s each on 16 vCPUs (AMD EPYC).", "single points with a core hole in r²SCAN, then LAK, then HSE06, in VASP, 2 runs (156 atoms): 2,957 to 3,949 s each on 16 vCPUs (AMD EPYC).", "LAK ground state, with core levels and field gradients, in VASP (156 atoms): 586 s on 16 vCPUs (AMD EPYC).", "HSE06 ground state, with core levels and field gradients, in VASP (156 atoms): 2,572 s on 16 vCPUs (AMD EPYC)."]}